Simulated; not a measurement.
{"formula": "BaMnO3", "space_group": "R-3m", "property": "quasiparticle band gap", "method": {"name": "G₀W₀ from r²SCAN, without phonons or spin–orbit coupling, but for the values that name the coupling", "program": "VASP 6.6.1", "known_error": "In our tests on 16 magnetic insulators of 3d metals, G₀W₀ from r²SCAN missed the measured gap, mostly an optical one, by 0.35 eV on average and by 1.1 at worst, and was usually too narrow."}, "notes": ["The d orbitals of Mn are filled as in the ground state, but neither r²SCAN nor G₀W₀ has a U.", "Whether the gap is direct is judged in the zone of the magnetic cell, which is twice as large as the crystal's primitive cell and folds its bands.", "Excitations within a partly filled d shell can absorb light far below this gap.", "VASP gives the quasiparticle levels, in the ground state's magnetic order, and our own scripts extrapolate them in k-points and basis and interpolate them between k-points.", "The remaining notes are on the crystal's structure and ground state.", "r²SCAN+U can choose the wrong magnetic order, or give one to a crystal that really has none."], "caution": "Some of these results are doubtful; see the notes after them.", "structure": {"cell": {"a": 5.673, "c": 20.963}, "sites": [["Ba", "3a", 0, 0, 0], ["Ba", "6c", 0, 0, 0.2193], ["Mn", "3b", 0, 0, 0.5], ["Mn", "6c", 0, 0, 0.3813], ["O", "9e", 0.5, 0, 0], ["O", "18h", 0.1469, 0.8531, 0.5585]], "relaxed_in": "r²SCAN+U (U = 1.7 eV on Mn)", "starting_structure": "a calculated one from the Materials Project"}, "values": {"band_gap_eV": 3.51, "gap_type": "indirect, but nearly direct", "least_direct_gap_eV": 3.55, "numerical_error_eV": 0.17, "band_gap_with_spin_orbit_eV": 3.51, "band_gap_in_r²SCAN_eV": 2.42, "quasiparticle_weight_at_valence_top": 0.7, "quasiparticle_weight_at_conduction_bottom": 0.71}, "ground_state": {"method": "r²SCAN+U", "program": "our DFT code", "energy_above_hull_meV_per_atom": 0, "band_gap_eV": 2.37, "magnetic_order": "antiferromagnetic"}, "notes_on_the_results": {"notes": ["Other k-points, in another valley or along a flat band, lie so near an edge in energy that whether the gap is direct is too close to tell.", "By their charge within the atoms' spheres, the states at the top are 45% O p and 38% Mn d, and those at the bottom 63% Mn d and 22% O p. In these runs r²SCAN's own gap is 2.42 eV, and these two states lie 2.54 eV apart in it. The electrons' permittivity ε∞, in the RPA on r²SCAN's orbitals, is 5.3 on the finest mesh. The quasiparticles' weights Z are 0.70 at the top and 0.71 at the bottom.", "Convergence: meshes of 4 and 8 k-points, with the screening and the empty bands cut off at 100 eV, put the two edge states 3.80 eV apart. Extrapolating the mesh changes that by −0.01 eV, and extrapolating the basis by −0.27 eV. These steps are numerical, and only their sum is G₀W₀'s gap. The basis's effect was found on a coarse mesh, in the chemical cell with parallel spins, with cutoffs of up to 400 eV, and carried to these states by a fit on their orbitals. The gap's numerical error is about ±0.17 eV, mostly from the basis.", "With spin–orbit coupling and the spins along c, the gap is 3.51 eV. The shifts are those of like states in PBEsol+U, at the edges' k-points and others near them in energy. They are found in a fixed potential, so any reordering of the d orbitals is left out. Self-consistent r²SCAN+U was tried first, but didn't finish, or didn't reach this state or find its like levels."]}, "run_times": {"this_property": ["VASP, G₀W₀@r²SCAN quasiparticle energies with ground states in r²SCAN+U and r²SCAN, 2 runs (4 k-points, 100 eV screening cutoff, spin-polarised): 4.0 min (15 atoms, 512 bands) and 20 min (30 atoms, 1,008 bands) on 16 vCPUs (AMD EPYC).", "VASP, G₀W₀@r²SCAN quasiparticle energies with ground states in r²SCAN+U and r²SCAN, 3 runs (spin-polarised): from 25 min (15 atoms, 4 k-points, 1,920 bands, 260 eV screening cutoff) to 1.7 h (15 atoms, 4 k-points, 3,616 bands, 400 eV screening cutoff) on 32 vCPUs, summing to 2.6 h.", "VASP, r²SCAN+U band energies with and without spin–orbit coupling, including ground states in r²SCAN+U and r²SCAN, with its SCF unconverged (30 atoms, 4 k-points, spin-polarised): 93 min on 16 vCPUs (AMD EPYC).", "VASP, PBEsol+U band energies with and without spin–orbit coupling, including ground states in r²SCAN+U, r²SCAN and PBEsol+U (30 atoms, 4 k-points, spin-polarised): 14 min on 16 vCPUs (Intel Xeon).", "Together these used 117 vCPU-hours."]}}